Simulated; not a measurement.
{"material": "amorphous SiO₂/largely crystalline HfO₂ with an oxide layer of 50% Ga and 50% Y", "family": "dipole layers between amorphous silica and largely crystalline hafnia", "design": {"dopant": "Ga", "codopant": "Y", "share": 50}, "added_cations_1e14_per_cm2": {"Ga": 3.63, "Y": 3.63}, "method": "Learned potentials made this structure. NEP89 quenched the two films, and PET-MAD relaxed them, and then, with every mass set to 25 u, melted the middle of the stack at 5000 K, held it at 3200 K for 4.5 ps, cooled it to 1400 K in 9 ps and then to 100 K, and relaxed it. r²SCAN at 500 eV (PAW, Γ point, dipole correction) then relaxed it for up to 12 steps, towards 0.12 eV/Å. Atoms tagged 0 stayed where the potentials put them, and those tagged 2 moved as one body. The undoped stacks' and crystalline oxides' values were calculated beforehand in the DFT code, with the same PAW files. A threshold shift is the vacuum step of a blank, which is the same stack with a layer of HfO₂, less this stack's.", "check_against_measurements": "This method missed its check: for six elements, differences between mean shifts were 0.32 V off, where 0.25 was allowed and predicting no change gives 0.44. That supports a large change's direction, and not its size. The other quantities are unchecked. No measured shift was compared for Ga. Measured with Y alone, in other stacks: −0.14 V for 0.1 nm of its oxide, and −0.22 V for 0.7 nm (Zheng et al., IEEE Transactions on Electron Devices, 2022).", "limits": "There is no silicon channel, gate metal or fixed charge, and the layer was put at the interface by hand. The potentials have no explicit long-range electrostatics. PET-MAD's energies favour large dipoles more than r²SCAN's do, so it probably exaggerates differences between layers. The slab's free faces can set its gap. The melt's height is fixed by an assumed volume for each oxide, which the added thickness mostly repeats.", "note": "This is one small glass. Its step scatters from glass to glass by 0.6 to 1.2 V, depending on the layer, so only the mean of many is a prediction. A state's shares are as the DFT code divides it among the atoms, and another division would give other shares.", "zero_of_the_shifts": "The blank only adds HfO₂ to HfO₂, which should shift nothing, yet its vacuum step lies 0.26 ± 0.05 V from that of the stack with no layer, for an unknown cause. So the zero of these shifts is unsure by about that much, and those from the blank were mostly more negative than the measured ones. This layer's mean shift is negative from the blank and positive from the stack with no layer, so the calculation doesn't show which way it moves a threshold.", "threshold_shift_of_all_cells_V": {"mean": -0.249, "standard_error": 0.071, "cells": 126, "mean_from_the_stack_with_no_layer": 0.009}, "r2SCAN": {"vacuum_step_hafnia_less_silica_eV": -0.796, "slab_gap_eV": 4.176, "highest_filled_state_shares": {"Si": 0.0, "O": 0.95, "Hf": 0.05, "Ga": 0.0, "Y": 0.0}, "lowest_empty_state_shares": {"Si": 0.02, "O": 0.6, "Hf": 0.22, "Ga": 0.12, "Y": 0.04}, "threshold_shift_V": -0.82, "largest_force_left_eV_per_angstrom": 0.054, "dopants": {"Ga": {"effective_coordination_number": 4.11, "oxygen_bond_angstrom": 1.861, "share_of_its_oxygens_on_Si": 0.24, "share_of_its_oxygens_on_Hf": 0.76}, "Y": {"effective_coordination_number": 5.61, "oxygen_bond_angstrom": 2.283, "share_of_its_oxygens_on_Si": 0.45, "share_of_its_oxygens_on_Hf": 0.59}}, "Si_O_Si_bridges": 44, "oxygens_on_one_Si": 8, "O_O_bonds": 0}, "structure_from_the_learned_potentials": {"cell_angstrom": [10.5, 10.5, 29.0], "elements": "Si O Si O O O O O O Si O O O O Si Si O Si O Si O O O O Si O Si Si O O Si O O Si Si Si O O O Si O Si O O O Si Si Si Si O O O O O O O O O O O Si Si O O Si O O Si O O O O Hf O O O O O O O O O O O Hf Hf Hf O Hf O O O O O Hf Hf O O Hf O Hf O O O Hf O O O O Hf Hf O O Hf O O O O Hf Hf O O Hf Hf O O Hf O O Hf O O O Hf Hf O O O Hf O Hf O Hf O O O O O Ga Ga O Y Ga Y O Y O O O Y Ga O O O", "tags": "11101010110010101110000110000110000010011010110111100110111000100001110011112122211211121222111221212222121122212221211121121112211112211221222211111111111111111111", "positions_angstrom": [[6.596, 9.217, 11.123], [10.44, 0.94, 10.317], [2.937, 7.93, 11.729], [9.895, 1.526, 6.307], [4.979, 4.221, 13.046], [2.95, 8.216, 5.585], [3.207, 8.697, 10.314], [3.954, 6.67, 9.01], [8.693, 1.369, 12.115], [10.189, 0.797, 11.908], [7.539, 0.433, 5.539], [5.524, 9.154, 5.51], [5.575, 9.992, 12.058], [8.316, 4.594, 7.951], [7.828, 7.613, 13.582], [4.426, 3.384, 8.833], [3.573, 1.981, 12.55], [7.264, 4.284, 9.147], [2.002, 2.459, 10.484], [0.412, 2.685, 6.85], [1.203, 8.597, 7.496], [1.874, 0.763, 8.475], [1.94, 2.366, 6.434], [7.435, 5.426, 10.331], [8.394, 5.34, 11.642], [10.326, 4.081, 6.285], [7.068, 9.426, 5.98], [8.041, 10.284, 8.58], [0.317, 2.795, 8.479], [5.79, 8.299, 10.018], [2.067, 2.631, 12.086], [9.375, 7.399, 7.531], [2.1, 6.208, 7.08], [9.219, 7.242, 5.913], [4.06, 9.236, 6.24], [2.875, 1.327, 7.285], [2.135, 4.158, 12.476], [3.12, 4.274, 8.505], [8.546, 5.795, 5.588], [7.715, 2.498, 11.57], [7.568, 8.384, 12.173], [1.636, 7.568, 6.307], [8.003, 6.057, 13.05], [5.764, 4.244, 8.48], [7.604, 2.912, 10.005], [4.851, 2.939, 12.029], [8.265, 1.59, 6.416], [4.365, 8.202, 9.258], [0.505, 6.746, 10.619], [4.588, 3.191, 10.457], [7.582, 10.113, 10.124], [0.289, 7.352, 5.38], [3.415, 0.221, 6.241], [9.875, 5.777, 11.229], [3.882, 6.665, 11.978], [9.588, 9.929, 8.244], [8.25, 3.854, 12.31], [6.255, 2.165, 12.184], [10.28, 9.809, 12.36], [7.849, 1.303, 7.994], [10.303, 8.498, 8.294], [2.657, 5.803, 8.554], [1.47, 5.918, 9.643], [7.112, 9.356, 7.612], [8.732, 4.411, 6.407], [4.313, 8.902, 7.791], [8.168, 8.371, 5.379], [1.019, 1.724, 9.447], [2.889, 8.991, 12.92], [10.392, 7.998, 9.82], [4.19, 2.051, 7.93], [7.878, 3.098, 5.914], [2.74, 9.164, 16.538], [8.163, 4.901, 16.582], [5.991, 7.281, 17.518], [9.124, 8.035, 14.474], [0.668, 4.404, 23.62], [5.288, 1.084, 17.448], [4.17, 4.404, 23.62], [0.669, 9.653, 23.621], [9.421, 1.994, 21.611], [4.13, 0.533, 19.969], [0.853, 1.723, 12.708], [7.669, 9.652, 23.62], [9.468, 9.008, 16.401], [6.987, 4.16, 18.162], [6.108, 7.284, 19.451], [4.171, 9.652, 23.62], [2.444, 6.999, 19.354], [5.92, 9.97, 21.801], [5.918, 1.997, 21.611], [9.421, 9.969, 21.8], [4.519, 9.082, 15.573], [8.124, 2.632, 15.22], [1.98, 4.861, 16.18], [2.419, 8.502, 23.191], [4.166, 7.212, 23.558], [1.033, 8.648, 19.681], [9.42, 3.253, 23.193], [7.411, 9.652, 16.114], [4.17, 5.837, 22.09], [7.672, 4.403, 23.621], [7.672, 7.211, 23.561], [4.171, 1.963, 23.567], [9.679, 5.662, 18.745], [2.419, 4.722, 21.802], [4.263, 6.364, 19.951], [0.493, 0.718, 19.956], [9.421, 4.717, 21.798], [5.92, 3.252, 23.194], [9.421, 8.502, 23.192], [7.438, 5.784, 19.523], [0.67, 7.211, 23.565], [4.171, 0.59, 22.095], [2.414, 7.248, 21.607], [5.527, 3.359, 19.21], [0.671, 1.962, 23.566], [2.082, 0.307, 17.532], [7.062, 1.164, 16.134], [9.429, 8.986, 19.656], [2.422, 2.0, 21.612], [7.719, 0.814, 20.011], [9.355, 1.777, 19.128], [2.42, 3.254, 23.195], [5.454, 1.56, 14.969], [9.418, 7.594, 18.142], [2.278, 10.292, 19.429], [5.921, 4.72, 21.802], [5.921, 7.245, 21.609], [5.859, 1.475, 19.4], [5.741, 3.923, 16.46], [3.299, 8.707, 18.508], [8.886, 3.786, 19.138], [7.671, 0.587, 22.093], [0.669, 5.839, 22.091], [10.186, 2.234, 17.36], [0.557, 3.641, 15.169], [7.67, 1.961, 23.563], [0.671, 0.59, 22.094], [0.985, 8.31, 16.101], [7.672, 5.836, 22.091], [9.423, 7.245, 21.609], [5.92, 8.502, 23.19], [2.421, 9.974, 21.803], [2.819, 5.836, 14.72], [0.726, 5.895, 19.925], [2.876, 3.034, 16.358], [6.577, 7.296, 14.575], [4.568, 2.479, 16.424], [3.405, 5.328, 13.1], [1.356, 7.362, 11.867], [1.098, 1.546, 15.786], [9.563, 3.648, 16.261], [0.844, 8.92, 13.871], [2.379, 10.447, 14.942], [6.937, 4.433, 14.676], [7.493, 8.618, 19.845], [2.558, 6.122, 17.619], [9.351, 10.226, 18.106], [4.324, 10.458, 13.718], [6.078, 8.276, 16.042], [7.512, 2.119, 17.893], [0.176, 5.041, 17.226], [10.112, 10.476, 15.327]]}, "structure_after_r2SCAN": {"cell_angstrom": [10.5, 10.5, 29.0], "elements": "Si O Si O O O O O O Si O O O O Si Si O Si O Si O O O O Si O Si Si O O Si O O Si Si Si O O O Si O Si O O O Si Si Si Si O O O O O O O O O O O Si Si O O Si O O Si O O O O Hf O O O O O O O O O O O Hf Hf Hf O Hf O O O O O Hf Hf O O Hf O Hf O O O Hf O O O O Hf Hf O O Hf O O O O Hf Hf O O Hf Hf O O Hf O O Hf O O O Hf Hf O O O Hf O Hf O Hf O O O O O Ga Ga O Y Ga Y O Y O O O Y Ga O O O", "tags": "11101010110010101110000110000110000010011010110111100110111000100001110011112122211211121222111221212222121122212221211121121112211112211221222211111111111111111111", "positions_angstrom": [[6.504, 9.348, 11.094], [10.388, 0.997, 10.306], [2.872, 8.064, 11.692], [9.895, 1.526, 6.307], [4.837, 4.406, 13.002], [2.95, 8.216, 5.585], [3.127, 8.742, 10.234], [3.954, 6.67, 9.01], [8.618, 1.472, 12.111], [10.112, 0.898, 11.896], [7.539, 0.433, 5.539], [5.524, 9.154, 5.51], [5.465, 10.181, 11.953], [8.316, 4.594, 7.951], [7.749, 7.766, 13.535], [4.426, 3.384, 8.833], [3.478, 2.153, 12.558], [7.255, 4.321, 9.142], [1.986, 2.476, 10.464], [0.412, 2.685, 6.85], [1.203, 8.597, 7.496], [1.874, 0.763, 8.475], [1.94, 2.366, 6.434], [7.418, 5.504, 10.286], [8.369, 5.438, 11.604], [10.326, 4.081, 6.285], [7.068, 9.426, 5.98], [8.041, 10.284, 8.58], [0.317, 2.795, 8.479], [5.734, 8.36, 10.032], [1.981, 2.759, 12.045], [9.375, 7.399, 7.531], [2.1, 6.208, 7.08], [9.219, 7.242, 5.913], [4.06, 9.236, 6.24], [2.875, 1.327, 7.285], [2.028, 4.306, 12.359], [3.12, 4.274, 8.505], [8.546, 5.795, 5.588], [7.646, 2.615, 11.604], [7.468, 8.57, 12.168], [1.636, 7.568, 6.307], [7.958, 6.234, 12.957], [5.764, 4.244, 8.48], [7.565, 2.967, 10.023], [4.77, 3.084, 12.041], [8.265, 1.59, 6.416], [4.329, 8.214, 9.254], [0.504, 6.759, 10.61], [4.558, 3.237, 10.454], [7.544, 10.172, 10.106], [0.289, 7.352, 5.38], [3.415, 0.221, 6.241], [9.871, 5.787, 11.2], [3.864, 6.846, 11.985], [9.588, 9.929, 8.244], [8.183, 3.984, 12.311], [6.186, 2.344, 12.243], [10.213, 9.908, 12.33], [7.849, 1.303, 7.994], [10.303, 8.498, 8.294], [2.657, 5.803, 8.554], [1.472, 5.932, 9.64], [7.112, 9.356, 7.612], [8.732, 4.411, 6.407], [4.313, 8.902, 7.791], [8.168, 8.371, 5.379], [1.007, 1.723, 9.442], [2.769, 9.186, 12.816], [10.382, 8.01, 9.817], [4.19, 2.051, 7.93], [7.878, 3.098, 5.914], [2.591, 9.52, 16.45], [7.932, 5.214, 16.428], [5.742, 7.509, 17.36], [9.023, 8.204, 14.435], [0.382, 4.814, 23.456], [5.056, 1.381, 17.305], [3.884, 4.814, 23.456], [0.383, 10.063, 23.456], [9.135, 2.405, 21.446], [3.844, 0.939, 19.809], [0.751, 1.876, 12.678], [7.384, 10.062, 23.455], [9.293, 9.315, 16.292], [6.719, 4.523, 17.995], [5.823, 7.632, 19.295], [3.885, 10.063, 23.456], [2.167, 7.352, 19.195], [5.634, 10.38, 21.636], [5.632, 2.407, 21.447], [9.135, 10.38, 21.635], [4.359, 9.304, 15.455], [7.907, 2.904, 15.112], [1.744, 5.147, 16.059], [2.133, 8.912, 23.027], [3.88, 7.623, 23.394], [0.749, 9.025, 19.503], [9.135, 3.663, 23.029], [7.216, 9.909, 15.93], [3.884, 6.248, 21.926], [7.386, 4.813, 23.457], [7.386, 7.621, 23.396], [3.885, 2.373, 23.403], [9.417, 6.004, 18.59], [2.133, 5.132, 21.638], [3.978, 6.73, 19.808], [0.213, 1.097, 19.789], [9.135, 5.127, 21.634], [5.634, 3.662, 23.03], [9.135, 8.912, 23.027], [7.162, 6.141, 19.386], [0.384, 7.621, 23.4], [3.885, 1.001, 21.93], [2.128, 7.658, 21.442], [5.254, 3.721, 19.022], [0.385, 2.372, 23.402], [1.87, 0.672, 17.385], [6.86, 1.442, 16.022], [9.133, 9.363, 19.516], [2.136, 2.41, 21.448], [7.451, 1.179, 19.85], [9.086, 2.147, 18.96], [2.134, 3.664, 23.031], [5.268, 1.799, 14.841], [9.16, 7.944, 18.016], [1.998, 10.667, 19.287], [5.635, 5.13, 21.638], [5.635, 7.656, 21.444], [5.584, 1.845, 19.251], [5.497, 4.221, 16.282], [3.07, 9.07, 18.422], [8.618, 4.142, 18.97], [7.385, 0.998, 21.929], [0.383, 6.25, 21.926], [9.964, 2.559, 17.204], [0.328, 3.954, 15.015], [7.384, 2.371, 23.398], [0.385, 1.0, 21.93], [0.844, 8.63, 16.081], [7.386, 6.247, 21.927], [9.137, 7.655, 21.444], [5.634, 8.913, 23.026], [2.135, 10.384, 21.639], [2.533, 6.127, 14.568], [0.449, 6.265, 19.767], [2.665, 3.332, 16.156], [6.482, 7.418, 14.5], [4.352, 2.76, 16.245], [3.244, 5.504, 13.034], [1.329, 7.409, 11.851], [0.881, 1.836, 15.604], [9.342, 3.968, 16.116], [0.767, 9.027, 13.837], [2.232, 10.71, 14.813], [6.74, 4.713, 14.545], [7.2, 8.982, 19.661], [2.322, 6.411, 17.496], [9.065, 10.581, 17.936], [4.195, 10.644, 13.63], [5.927, 8.497, 15.892], [7.255, 2.472, 17.745], [-0.066, 5.366, 17.087], [9.956, 10.73, 15.174]]}, "run_times": ["melt and quench of 2 cells with the learned potential PET-MAD, 64 runs (164 atoms): 1,965 to 5,488 s each on 4 vCPUs (AMD EPYC, Intel Xeon).", "r²SCAN relaxation, 127 runs (164 atoms): 103 to 983 s each on 16 vCPUs (AMD EPYC, Intel Xeon).", "HSE06 single point, 4 runs (164 atoms): 441 to 606 s each on 16 vCPUs (AMD EPYC)."]}